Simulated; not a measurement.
{"formula": "CaNi6Si4", "space_group": "P-6m2", "property": "relaxed structure and formation energy", "method": {"name": "r²SCAN", "program": "dft", "known_error": "On alloys and other crystals with few anions or none in our tests, it missed measured formation enthalpies by 0.05 eV per atom and volumes by 1.5% on average. Its competing phases and elements may have used one too. Put on one zero, their energies agreed within 0.13 meV per atom in nine of ten, but about one magnetic run in fifty ended in another state."}, "notes": ["A learned potential took the relaxation's first steps, and DFT finished it. No distortion of lower symmetry was looked for, except any that an order of spins or orbitals brings, so the crystal may be unstable against one.", "The hull is built from a list of measured and predicted phases of these elements, in the same method. Most of those were relaxed by a learned potential and then loosely by DFT, which in a few left the potential's cell as it was.", "In our tests the cohesive energies of 22 transition metals missed by 0.4 eV per atom on average, and a compound carries its elements' errors in proportion.", "The states at the Fermi level are averaged over about 0.1 eV.", "A label such as Ni1 counts that element's sites, in the structure's order.", "The formation energy is relative to fcc Ca, ferromagnetic fcc Ni and diamond Si.", "Our list of phases has no other structure of this formula, so none was compared."], "values": {"formation_energy_eV_per_atom": -0.583, "energy_above_hull_meV_per_atom": 3, "cohesive_energy_eV_per_atom": 5.01, "band_gap_eV": 0.0, "states_at_fermi_level_per_eV_per_atom": 0.45, "unenhanced_sommerfeld_coefficient_mJ_per_K2_per_mol_of_atoms": 1.05, "density_g_per_cm3": 6.11, "volume_Å3_per_atom": 12.47, "magnetic_order": "none", "dimensions_of_bonding": 3, "is_polar": false, "nearest_neighbours_Å": {"Ni–Si": 2.29, "Ca–Si": 2.89}, "neighbours": {"Ca": "6 Si at 2.89 Å and 12 Ni (6 at 2.97 and 6 at 3.31 Å)", "Ni1": "5 Si (1 at 2.30 and 4 at 2.38 Å), 6 Ni (2 at 2.60 and 4 at 2.72 Å) and 2 Ca at 3.31 Å", "Ni2": "4 Si (2 at 2.29 and 2 at 2.34 Å), 6 Ni (2 at 2.52 and 4 at 2.72 Å) and 2 Ca at 2.97 Å", "Si1": "9 Ni (3 at 2.30 and 6 at 2.34 Å)", "Si2": "6 Ni (2 at 2.29 and 4 at 2.38 Å), 2 Si at 2.70 Å and 2 Ca at 2.89 Å"}, "shortest_distances_of_other_pairs_Å": {"Ca–Ca": 3.66}, "lowest_mixture_of_other_formulas": [{"formula": "Ni2Si", "space_group": "Pnma", "share_of_atoms": 0.545, "formation_energy_eV_per_atom": -0.529, "structure_is_from": "the Materials Project"}, {"formula": "CaNi2Si2", "space_group": "I4/mmm", "share_of_atoms": 0.455, "formation_energy_eV_per_atom": -0.653, "structure_is_from": "the Materials Project"}], "energy_above_that_mixture_meV_per_atom": 3}, "structure": {"cell": {"a": 6.578, "c": 3.66}, "sites": [["Ca", "1a", 0, 0, 0], ["Ni", "3j", 0.5349, 0.4651, 0], ["Ni", "3k", 0.2057, 0.7943, 0.5], ["Si", "1c", "1/3", "2/3", 0], ["Si", "3k", 0.8032, 0.1968, 0.5]], "relaxed_in": "r²SCAN", "before_relaxation": {"source": "a calculated one from the Alexandria database", "space_group": "P-6m2", "cell": {"a": 6.669, "c": 3.656}, "sites": [["Ca", "1a", 0, 0, 0], ["Ni", "3j", 0.5351, 0.4649, 0], ["Ni", "3k", 0.205, 0.795, 0.5], ["Si", "1c", "1/3", "2/3", 0], ["Si", "3k", 0.8046, 0.1954, 0.5]]}}, "notes_on_the_results": {"notes": ["The relaxed crystal is itself among the listed phases, one from Alexandria.", "No lower state came from starting with parallel spins."]}, "run_times": {"relaxation_and_ground_state": ["The learned potential PET-OMat, first guess at the structure, which DFT may not use (11 atoms): 7 s on 4 vCPUs (Intel Xeon).", "r²SCAN single point, 5 runs (11 atoms): from 9 s (112 k-points, spin-polarised) to 32 s (896 k-points) on 4 vCPUs, summing to 1.8 min.", "r²SCAN relaxation (11 atoms, 360 k-points, 8 steps): 20 s on 4 vCPUs (AMD EPYC 9R45).", "r²SCAN single point with band energies (11 atoms, 396 k-points, bands at 148 k-points): 76 s on 4 vCPUs (Intel Xeon Platinum 8259CL).", "Together these used 14 vCPU-minutes."]}}